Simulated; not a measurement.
{"formula": "VMn2Ga5", "space_group": "I4/mmm", "property": "magnetic ground state among collinear orders", "method": {"name": "r²SCAN", "program": "dft", "known_error": "On metals of V to Ni other than oxides and halides in our tests, it told rightly whether a magnet has a net moment or is an antiferromagnet in 82 of 96, made strong magnets' net moments 14% too large on average, and gave moments to 13 of 22 that have no magnetic order. Its competing phases and elements may have used any of our builds. Put on one zero, their energies agreed within 0.13 meV per atom in nine of ten, but about one magnetic run in fifty ended in another state."}, "notes": ["The moments are spins alone, and a site's is that within a sphere whose radius is about 0.4 of its atom's shortest bond.", "A label such as Ga2 counts that element's sites, in the structure's order.", "Moments that are too large can reverse the polarisation's sign, as they do in iron.", "In our tests r²SCAN made most magnetic metals' net moments too large, a few by over half. A weak moment can be several times too large, and even a large one may not be real."], "caution": "Some of these results are doubtful; see the notes after them.", "structure": {"cell": {"a": 3.897, "c": 15.225}, "sites": [["V", "2a", 0, 0, 0], ["Mn", "4e", 0, 0, 0.2423], ["Ga", "2b", 0, 0, 0.5], ["Ga", "8g", 0, 0.5, 0.1303]], "relaxed_in": "r²SCAN", "starting_structure": "a calculated one from the Alexandria database"}, "values": {"magnetic_order": "ferrimagnetic", "kind_of_order_is_decided_in_this_method": true, "net_moment_μB_per_formula_unit": 4.42, "magnetisation_T": 0.45, "site_moments_μB": {"V": -1.91, "Mn": 3.28, "Ga2": -0.04}, "spin_polarisation_at_fermi_level_percent": -29, "list_of_orders": [{"order": "the ground state's order (spins opposed in none of the Mn–Mn pairs at 2.77 Å and all of the Mn–V pairs at 3.69 Å)", "energy_meV_per_magnetic_atom": -57}, {"order": "parallel spins (1.2 μB on V)", "energy_meV_per_magnetic_atom": 0}, {"order": "spins opposed in half of the Mn–Mn pairs at 2.77 Å and none of the Mn–V pairs at 3.69 Å", "energy_meV_per_magnetic_atom": 87}, {"order": "spins opposed in all of the Mn–Mn pairs at 2.77 Å and none of the Mn–V pairs at 3.69 Å", "energy_meV_per_magnetic_atom": 104}]}, "ground_state": {"method": "r²SCAN", "program": "dft", "energy_above_hull_meV_per_atom": 81}, "notes_on_the_results": {"notes": ["By their coarse meshes of k-points, the list's energies can be several meV off.", "The polarisation is averaged over about 0.1 eV, and is negative since it favours the minority spin.", "Spins are parallel out to 2.77 Å, and opposed in all of the Mn–V pairs at 3.69 Å and in none of the Mn–Mn pairs at 3.90 Å.", "This is the lowest state found from 19 collinear starts. The list's distances and energies, per V or Mn atom, are from rougher runs with fewer k-points, on one structure close to the final one. With the two compared states relaxed and with the full k-points, this state lies 45 meV per V or Mn atom below parallel spins. The list leaves out further states, from +126 up.", "Parallel spins gain 13.7 meV per V or Mn atom when they are relaxed from the opposed order's symmetrised structure and larger moments. The comparison of the orders is with that state."]}}